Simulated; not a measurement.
{"property": "adsorption energy beyond DFT", "adsorbate": "aniline", "adsorbate_name": "aniline", "adsorbate_formula": "C6H7N", "surface": "bare monoclinic HfO₂(-111)", "series": ["Adsorption of ammonia and the primary amines, RNH2, on bare monoclinic HfO₂(-111), changing the group R", "Adsorption of aniline on bare oxides, changing the oxide", "Adsorption of aniline on bare HfO₂, changing its form and face", "Adsorption of aniline on monoclinic HfO₂(-111), changing how the surface is ended"], "definition": "The energy of the slab with one adsorbate, less those of the relaxed clean slab and the free adsorbate, so that a negative one means binding. It has no zero-point, thermal or spin–orbit term.", "slab": "The slab was cut from the bulk crystal, with 3 trilayers, of which the lowest is held. Its back is bare and relaxed. Its cell has 72 O and 36 Hf, and one adsorbate on one side, which is 0.76 per nm².", "structures": "A value beyond DFT is from single points in our DFT code on r²SCAN+rVV10's lattice and structures, and not at its own minimum. The structure with the adsorbate is the lowest found in which it stays whole, from poses that learned potentials proposed. Its N is bonded to 1 Hf of the surface. It donates 1 hydrogen bond.", "methods": {"RPA": "Exact exchange and the RPA's correlation on PBEsol's orbitals, with PAW, cutoffs of 570 eV for the orbitals and 200 eV for the response, and our DFT code's own corrections for that cutoff and for the mesh. It takes the whole slab, without spin, in a cell 22 Å high, with the Γ point, and the free adsorbate in a box. rSE adds renormalised single excitations.", "the functionals": "Plane-wave PAW DFT in our DFT code, with a dipole correction and Gaussian smearing of 0.01 eV, extrapolated to none. r²SCAN+rVV10 relaxed the slabs at a cutoff of 570 eV with the Γ point. rev-vdW-DF2, RPBE-D3, HSE06-D3 and ωB97M-V are self-consistent single points on those structures, at 510 eV (570 for ωB97M-V). D3 is the dftd3 library's, with zero damping for RPBE and Becke–Johnson damping for HSE06. VASP 6.6.1 repeated the main single points at 600 eV, from two starts of the spins and with a free moment. The free adsorbate is in a box, at Γ, relaxed from a conformer that the learned potential OrbMol chose. Our DFT code's cutoffs are the middle of a smooth edge, and its single points have its search for lower electronic states. The slab's runs have no spin, and that with the adsorbate was tested for a magnetic state."}, "known_errors": {"beyond DFT": "This sort of face and adsorbate is unchecked against measurements. Against 13 measured energies of small molecules on bare TiO₂, RPA+rSE erred by 0.23 eV (29%) on average, nearly all by binding too strongly, which missed our marks; RPA erred by 0.06 eV (8%) on average, which met our marks; r²SCAN+rVV10 erred by 0.14 eV (18%) in the same cases. rSE can overshoot in bonds to a metal with an empty d shell. In 76 adsorptions on covalent faces, mostly weak ones (with a median of 0.4 eV), correcting a cluster to CCSD(T) moved RPA+rSE by 0.03 eV (6%) on average, and the RPA alone lay 0.09 eV (17%) from the result. In tests of convergence alone, a finer mesh or a higher response cutoff moved the RPA by 0.01 eV (1%) on average.", "the functionals": "Against 25 measured energies of small molecules on bare MgO, TiO₂ and ZnO, r²SCAN+rVV10 passed our check. It missed them by 0.12 eV on average (20% of their mean), always binding too strongly, and changes between like cases by 0.08 eV (23%). The other methods' errors in the energies were 9% in rev-vdW-DF2, 17% in RPBE-D3, 24% in HSE06-D3 and 19% in ωB97M-V. In 76 adsorptions of molecules on silicon and, less often, its oxide and nitride, mostly weak ones, the mean differences from our values corrected to CCSD(T) were 8% (0.05 eV) for r²SCAN+rVV10, 10% for rev-vdW-DF2, 12% for ωB97M-V, 15% for RPBE-D3 and 17% for HSE06-D3. In 70 random cases, two searches that were at least as thorough as this one differed by over 0.05 eV in five (by up to 1.2 eV, or about 50%), and in a sixth only one of them found a minimum with the molecule whole. So a lower structure is missed in a few per cent or more. In 25 cases, 1.3 to 2 times the area moved the energy by 0.02 eV on average (1%), and 0.19 at most. In 27 cases on nine crystalline faces, a slab half as thick again moved it by 0.01 eV on average (1%) and 0.08 at most, but on rutile TiO₂(110) the thickness moved it by up to 0.3 eV (12%)."}, "adsorption_energy_eV": {"RPA+rSE": -1.84, "RPA": -1.64, "r²SCAN+rVV10": -1.79, "rev-vdW-DF2": -1.52, "RPBE-D3": -1.53, "HSE06-D3": -1.9, "ωB97M-V": -1.96}, "agreement": "All the methods agree on the sign.", "parts_of_RPA+rSE_eV": {"without_correlation": -0.13, "RPA_correlation": -1.51, "single_excitations": -0.2}, "structure": {"about": "In Å, from the slab's nearest atom, with z along the outward normal.", "cell_ang": [[11.87, 0.0, 0.0], [-4.945, 11.033, 0.0], [0.0, 0.0, 30.0]], "adsorbate": ["N -1.16 -2.60 1.14", "C 0.07 -3.20 1.57", "C 1.21 -2.42 1.73", "C 2.40 -3.00 2.17", "C 2.46 -4.36 2.44", "C 1.33 -5.14 2.27", "C 0.14 -4.57 1.83", "H -1.90 -2.76 1.82", "H -1.03 -1.59 1.03", "H 1.16 -1.35 1.54", "H 3.28 -2.37 2.30", "H 3.39 -4.81 2.77", "H 1.36 -6.21 2.44", "H -0.73 -5.20 1.68"], "nearest_atoms_of_the_slab": ["O 0.00 0.00 0.00", "O -2.70 -0.85 -0.51", "Hf -2.07 -2.98 -1.09", "O -0.61 -7.26 0.01", "O -0.07 -2.39 -1.36", "O -0.85 -4.73 -1.01", "O 2.98 -0.81 -0.45", "Hf 1.14 -0.74 -1.47", "O 2.98 -4.62 -0.61", "O -3.27 -4.54 -0.41", "Hf -2.13 -6.40 -0.92", "Hf -1.47 0.97 -0.92", "Hf 4.14 -2.72 -0.89", "Hf 1.07 -4.19 -1.45", "O 5.66 -3.60 0.02", "O 2.33 -8.18 -0.44"]}, "run_times": ["the RPA on PBEsol's orbitals, in our DFT code, 3 runs (14 to 122 atoms): 38 to 72 s each on one H200."]}